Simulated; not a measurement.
{"formula": "MgH2", "space_group": "Pnma", "property": "Bader charges", "method": {"name": "r²SCAN, with Bader's analysis of the density", "program": "our DFT code", "known_error": "In our tests on over 100 crystals, our DFT code's and VASP's mean charges of an element differed by 0.01 e in the median, and by about 0.3 e at most, in perchlorates, where our DFT code's match a calculation with all the electrons."}, "notes": ["A Bader charge is not an oxidation state: in a salt it's usually smaller, and in an alloy it also counts how the atoms share the space.", "Our own script averages the atoms' charges, and gives any maximum of the density on a bond between two like atoms of a non-metal or metalloid to those atoms.", "The remaining notes are on the crystal's structure and ground state.", "The gap in r²SCAN is typically 20 to 30% too narrow, by our tests."], "caution": "The crystal's structure or ground state is in some doubt; see the notes after the results.", "structure": {"cell": {"a": 5.241, "b": 3.117, "c": 5.987}, "sites": [["Mg", "4c", 0.2482, 0.25, 0.1012], ["H", "4c", 0.3615, 0.25, 0.4233], ["H", "4c", 0.4806, 0.25, 0.8358]], "relaxed_in": "r²SCAN", "starting_structure": "a calculated one from the Materials Project"}, "values": {"mean_charges_e": {"Mg": 1.71, "H": -0.85}, "mean_basin_volumes_Å3": {"Mg": 5.4, "H": 9.5}}, "ground_state": {"method": "r²SCAN", "program": "our DFT code", "energy_above_hull_meV_per_atom": 95, "magnetic_order": "none"}, "notes_on_the_results": {"notes": ["The remaining notes are on the crystal's structure and ground state.", "The crystal lies 95 meV per atom above another structure of this formula, a measured one (COD 4124639) in space group P4_2/mnm."]}, "run_times": {"this_property": ["Our DFT code, r²SCAN single point with Bader charges (12 atoms, 400 k-points): 9 s on 4 vCPUs (Intel Xeon)."]}}